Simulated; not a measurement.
{"material": "amorphous Zr₅₀Nb₃₀La₂₀ oxide", "nominal_atomic_percent": {"La": 6.56, "Nb": 9.84, "O": 67.21, "Zr": 16.39}, "how_its_cells_were_made": "The learned potential PET-MAD-S 1.6 cooled 6 melts of about 98 atoms (starting temperature 3800 to 4400 K) at 83 to 97 K/ps, with its pressure corrected to DFT's, to 45% of their starting temperature, and then to 300 K in a few ps. VASP, in r²SCAN+rVV10 without spin, then relaxed each glass's atoms and volume at 0 K. Springs kept the hot anions from pairing. So fast a quench leaves more disorder than a real glass has, and the composition may really crystallise or unmix.", "cell": "Number 1 of 6. One cell's values scatter about the glass's.", "atoms_in_the_cell": {"La": 6, "Nb": 10, "O": 66, "Zr": 16}, "structure": {"method": "A learned potential's quench, last relaxed in r²SCAN+rVV10 by our DFT code.", "cubic_cell_side_angstrom": 10.836, "positions_angstrom": {"La": [[2.01, 3.82, 8.06], [0.04, 2.66, 1.24], [8.09, 6.09, 6.0], [2.48, 7.88, 8.13], [1.51, 6.33, 3.51], [8.75, 7.94, 1.58]], "Nb": [[2.78, 8.23, 0.89], [8.83, 9.34, 5.42], [0.66, 5.92, 10.84], [1.44, 0.15, 9.67], [4.43, 5.79, 5.94], [5.25, 2.75, 6.44], [10.67, 3.85, 5.24], [8.77, 4.67, 2.9], [0.75, 10.27, 3.19], [8.29, 2.27, 7.56]], "O": [[5.88, 10.17, 9.02], [1.97, 9.13, 10.12], [1.18, 1.29, 3.23], [8.25, 6.64, 8.28], [5.02, 7.76, 8.9], [9.06, 0.88, 8.46], [3.58, 3.9, 5.86], [0.83, 9.96, 8.02], [2.19, 1.97, 0.71], [4.83, 2.15, 0.35], [7.27, 3.17, 3.1], [1.43, 4.04, 4.13], [1.15, 1.59, 8.42], [5.83, 7.02, 6.4], [8.67, 3.83, 8.41], [3.9, 10.47, 3.4], [4.03, 2.27, 7.88], [2.51, 6.67, 10.42], [3.39, 4.18, 9.92], [3.08, 7.26, 5.67], [9.81, 8.14, 6.58], [1.44, 8.8, 4.16], [5.38, 9.25, 5.11], [7.57, 9.59, 6.78], [3.77, 9.56, 7.05], [6.2, 4.74, 9.34], [7.76, 10.72, 4.17], [6.01, 4.52, 6.23], [0.08, 4.89, 6.69], [10.16, 5.28, 1.74], [5.84, 0.87, 2.23], [8.58, 4.04, 5.05], [3.62, 2.53, 2.77], [1.99, 10.05, 1.69], [1.85, 4.91, 1.47], [8.09, 4.11, 0.82], [3.64, 5.74, 7.81], [4.54, 5.7, 4.03], [4.56, 1.6, 5.18], [3.27, 0.49, 9.83], [7.11, 2.01, 5.85], [9.41, 9.22, 9.95], [4.57, 7.28, 0.52], [4.34, 9.71, 0.74], [8.65, 1.43, 1.42], [10.79, 0.63, 10.75], [7.4, 5.95, 2.93], [1.23, 2.55, 6.04], [9.66, 6.61, 10.54], [0.45, 4.23, 10.14], [5.04, 4.87, 1.15], [9.67, 2.07, 6.07], [0.6, 6.69, 8.87], [6.41, 2.2, 8.02], [0.98, 7.49, 1.42], [7.08, 1.45, 10.25], [2.14, 0.25, 5.44], [9.88, 2.95, 3.36], [8.35, 8.02, 4.29], [6.25, 8.32, 2.34], [10.32, 10.55, 5.07], [7.46, 9.75, 0.66], [3.41, 7.64, 2.64], [10.07, 5.64, 4.21], [7.04, 6.96, 0.04], [10.05, 9.81, 2.38]], "Zr": [[0.56, 0.68, 6.63], [5.68, 8.95, 7.25], [6.82, 2.42, 1.18], [9.8, 7.84, 8.65], [5.14, 1.25, 9.35], [8.72, 0.23, 10.55], [3.65, 0.67, 1.58], [7.97, 5.31, 9.93], [5.34, 6.49, 2.37], [2.7, 2.26, 4.53], [3.36, 3.68, 1.04], [5.91, 8.75, 10.65], [3.31, 9.36, 5.05], [4.63, 5.78, 9.8], [6.0, 10.04, 3.33], [8.28, 1.89, 4.23]]}}, "density": {"method": "The volume that VASP's r²SCAN+rVV10 gave after the learned potential's quench.", "known_error": "It was 4% from the measured density (root mean square) in 45 oxide glasses and dense films.", "g_per_cm3": 5.58}, "thermal_conductivity": {"method": "Calculated by the harmonic theory of Allen and Feldman, in r²SCAN+rVV10 without spin, by our plane-wave PAW DFT code. That relaxed the cell's atoms again at its volume, to 0.003 eV/Å, and found its force constants by perturbation theory, at 500 eV and Γ. They were interpolated to 4×4×4 wavevectors, with the long-ranged forces of the Born charges. A mode's diffusivity sums its couplings to the others by the heat flux, and we gave that sum's delta function a Gaussian's standard deviation of 1.1 meV, which is four spacings of the lower half of the modes. The modes have Bose–Einstein statistics, and the structure is frozen at every temperature. Anharmonicity, the long free paths of sound waves, any electrons' heat and a film's interfaces are left out.", "known_error": "It usually reads low, and it failed its check on films. For about 55 bulk oxide glasses at room temperature, it gave a median 0.8 of the measured value, and 0.65 to 1.1 for eight in ten. About a quarter of those were measured as diffusivities, which we multiplied by our own heat capacities. For 19 oxide and nitride films the median was 0.8 too, but that range was 0.5 to 1.6, and it predicted the changes between one laboratory's films no better than assuming none. In–Zn and In–Ga–Zn oxides read 0.45 to 0.75, and no oxide of Hf or Zr could be checked. Other temperatures are nearly unchecked, and the cold values can be much lower still, as Si₃N₄'s was at 100 K.", "cautions": ["Some of these results are doubtful; see the notes after them."], "at_300_k_w_per_m_k": 0.924, "along_x_y_and_z_at_300_k_w_per_m_k": [0.925, 0.928, 0.918], "by_temperature_w_per_m_k": {"100 K": 0.445, "150 K": 0.628, "200 K": 0.761, "250 K": 0.856, "300 K": 0.924, "400 K": 1.01, "500 K": 1.05, "600 K": 1.08}, "notes_on_the_results": {"cautions": ["In this cell, some interpolated modes away from Γ are imaginary, and are left out."]}}, "dielectric_response": {"method": "Perturbation theory in r²SCAN+rVV10 by our DFT code, on a shifted 2×2×2 mesh, with the ions' part from the harmonic modes at Γ. One soft mode can dominate that part in a cell.", "known_error": "These weren't themselves checked against measurements. In 356 oxide cells both constants were a median 2% above those of a method in VASP, whose static constant erred by about 25% against measured oxides. That one was 1.6 to 1.8 times too high for five of nine films with much La or Zr, and only 0.4 to 0.6 of the four highest measured constants, those of Nb₂O₅, SrTa₂O₆, LaLuO₃ and a bismuth borate.", "electronic_dielectric_constant": 4.76, "static_dielectric_constant": 24.0, "mean_born_charges_e": {"La": 4.38, "Nb": 5.66, "O": -2.54, "Zr": 5.29}}, "run_times": ["r²SCAN+rVV10 relaxation, perturbation theory with a field and Allen–Feldman sums in our DFT code (98 atoms): 488 s on 16 vCPUs (AMD EPYC)."]}